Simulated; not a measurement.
{"formula": "Ni7B3", "space_group": "P6_3mc", "property": "optical response and colour of a metal", "method": {"name": "r²SCAN", "program": "dft", "known_error": "In our tests on 21 metals, its reflectance near 633 nm missed the measured one by 4 percentage points in the median, but by 19 to 28 in copper, TiN and AuAl₂, and in an earlier test by 38 in VN."}, "notes": ["The spectrum is that of independent particles, without local fields or spin–orbit coupling. The free electrons' damping isn't calculated, but taken as 0.1 eV. The transitions between bands are smeared by 0.1 eV, and their lifetimes, which would smooth peaks and dips, are left out.", "A reflectance is a flat surface's at normal incidence, and the colour is that of its mirror reflection in daylight. They and ε are means over polarisations. The film is free-standing and has that mean ε, and the sunlight is AM1.5G. The sphere is far smaller than the wavelength, and a value for a range is a mean over photon energy.", "The lowest plasmon is taken as the first energy at which ε₁ rises through zero with an ε₂ under 2, or under 5 if that zero is sharp. The strongest peak of energy loss can lie far higher. Over 8 eV ε₁ often grazes zero, so the plasmon can be many eV wide, and another zero could have counted. Its energy hasn't been tested against measurement."], "values": {"unscreened_plasma_energy_of_free_electrons_eV": 3.07, "least_unscreened_plasma_energy_over_polarisations_eV": 2.35, "polarisation_of_plasmon_and_onset": "along c", "lowest_plasmon_eV": 15.57, "interband_onset_eV": null, "reflectance_percent": {"450 nm": 46, "550 nm": 52, "633 nm": 56, "650 nm": 56}, "permittivity_at_633_nm": {"ε1": -3.8, "ε2": 18}, "interband_ε2": {"0.5 eV": 118, "0.75 eV": 67, "1 eV": 37, "1.25 eV": 28, "1.5 eV": 20, "2 eV": 17, "3 eV": 12, "5 eV": 7.8}, "plasmonic_quality_−ε1/ε2_at_633_nm": 0.21, "colour_CIELAB": {"L*": 78, "a*": 2, "b*": 7, "C*": 7}, "sunlight_absorbed_by_an_opaque_piece_percent": 39, "daylight_through_a_10_nm_film_percent": 29, "width_of_hyperbolic_range_eV": 0.0, "absorption_of_a_small_sphere_in_water_um2_per_um3": {"400 to 700 nm": 19, "700 to 1350 nm": 5.5}, "mean_interband_ε2_from_800_to_2500_nm": 48}, "structure": {"cell": {"a": 6.914, "c": 4.32}, "sites": [["Ni", "2b", "1/3", "2/3", 0], ["Ni", "6c", 0.1238, 0.8762, 0.1956], ["Ni", "6c", 0.4561, 0.5439, 0.502], ["B", "6c", 0.189, 0.811, 0.7739]], "relaxed_in": "r²SCAN", "starting_structure": "a calculated one from the Open Quantum Materials Database"}, "ground_state": {"method": "r²SCAN", "program": "dft", "energy_above_hull_meV_per_atom": 15, "magnetic_order": "none"}, "notes_on_the_results": {"notes": ["The free electrons' plasma energy is 3.07 eV (2.3 across c and 4.2 along c). The plasmon is given for light polarised along c, where the crystal conducts best. That polarisation's ε₁ first rises through zero at 2.80 eV, but with an ε₂ of 11 that is too damped to count as a plasmon. The lowest zero that is sharp, or has little loss, is the plasmon at 15.57 eV.", "For light polarised along c, the ε₂ of the transitions between bands is already over 1 at 0.3 eV, the lowest energy that is looked at, so no onset is given. A clear window, in which it stays under 1 just above the plasmon, is looked for only where the plasmon lies under 5 eV.", "At 633 nm, depending on the polarisation, it reflects 57% across c and 55% along c, a contrast of 3 points by the unrounded values.", "The absorption of a small sphere of it in water has no strong, clear peak between 0.5 and 5 eV, but rises to 54 μm² per μm³ by 5 eV. The sphere's plasmon needs ε₁ near −3.5 and a small ε₂.", "From 5.65 eV to 6.30 eV, ε₁ is negative for one polarisation and positive for another, and that is the widest of several such stretches. But to count as hyperbolic it has to be larger in size than ε₂ in both, and no such range is 0.05 eV wide. Within that stretch it comes nearest at 6.25 eV, where ε is −0.76 + 7.4i across c and 1.3 + 12i along c."]}, "run_times": {"this_property": ["r²SCAN single point with independent-particle optics (20 atoms, 490 k-points, 133 empty bands): 85 min on 4 vCPUs (AMD EPYC)."]}}